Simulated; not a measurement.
{"formula": "MgTiIr2", "space_group": "P4/mmm", "property": "optical response and colour of a metal", "method": {"name": "r²SCAN", "program": "dft", "known_error": "In our tests on 21 metals, its reflectance near 633 nm missed the measured one by 4 percentage points in the median, but by 19 to 28 in copper, TiN and AuAl₂, and in an earlier test by 38 in VN."}, "notes": ["The spectrum is that of independent particles, without local fields or spin–orbit coupling. The free electrons' damping isn't calculated, but taken as 0.1 eV. The transitions between bands are smeared by 0.1 eV, and their lifetimes, which would smooth peaks and dips, are left out.", "A reflectance is a flat surface's at normal incidence, and the colour is that of its mirror reflection in daylight. They and ε are means over polarisations. The film is free-standing and has that mean ε, and the sunlight is AM1.5G. The sphere is far smaller than the wavelength, and a value for a range is a mean over photon energy. The dip is the lowest clear local minimum from 390 to 750 nm, and its place is only rough.", "The lowest plasmon is taken as the first energy at which ε₁ rises through zero with an ε₂ under 2, or under 5 if that zero is sharp. The strongest peak of energy loss can lie far higher. Over 8 eV ε₁ often grazes zero, so the plasmon can be many eV wide, and another zero could have counted. Its energy hasn't been tested against measurement."], "values": {"unscreened_plasma_energy_of_free_electrons_eV": 2.36, "least_unscreened_plasma_energy_over_polarisations_eV": 0.97, "polarisation_of_plasmon_and_onset": "across c", "lowest_plasmon_eV": 15.5, "interband_onset_eV": null, "reflectance_percent": {"450 nm": 51, "550 nm": 55, "633 nm": 57, "650 nm": 56}, "permittivity_at_633_nm": {"ε1": 9.1, "ε2": 30}, "dip_in_reflectance": {"wavelength_nm": 400, "reflectance_percent": 48}, "interband_ε2": {"0.5 eV": 47, "0.75 eV": 42, "1 eV": 35, "1.25 eV": 30, "1.5 eV": 30, "2 eV": 31, "3 eV": 18, "5 eV": 15}, "colour_CIELAB": {"L*": 79, "a*": 1, "b*": 4, "C*": 5}, "sunlight_absorbed_by_an_opaque_piece_percent": 44, "daylight_through_a_10_nm_film_percent": 17, "width_of_hyperbolic_range_eV": 0.0, "absorption_of_a_small_sphere_in_water_um2_per_um3": {"400 to 700 nm": 10, "700 to 1350 nm": 3.8}, "mean_interband_ε2_from_800_to_2500_nm": 36}, "structure": {"cell": {"a": 3.097, "c": 6.159}, "sites": [["Mg", "1a", 0, 0, 0], ["Ti", "1b", 0, 0, 0.5], ["Ir", "2h", 0.5, 0.5, 0.262]], "relaxed_in": "r²SCAN", "starting_structure": "a calculated one from the Open Quantum Materials Database"}, "ground_state": {"method": "r²SCAN", "program": "dft", "energy_above_hull_meV_per_atom": 11, "magnetic_order": "none"}, "notes_on_the_results": {"notes": ["The free electrons' plasma energy is 2.36 eV (2.8 across c and 1.0 along c). The plasmon is given for light polarised across c, where the crystal conducts best. That polarisation's ε₁ first rises through zero at 0.39 eV, but with an ε₂ of 80 that is too damped to count as a plasmon. The lowest zero that is sharp, or has little loss, is the plasmon at 15.50 eV.", "For light polarised across c, the ε₂ of the transitions between bands is already over 1 at 0.3 eV, the lowest energy that is looked at, so no onset is given. A clear window, in which it stays under 1 just above the plasmon, is looked for only where the plasmon lies under 5 eV.", "At 633 nm, by axis, ε is 14 + 28i across c and −0.74 + 36i along c. Depending on the polarisation, it reflects 54% across c and 63% along c, a contrast of 9 points.", "The absorption of a small sphere of it in water has no strong, clear peak between 0.5 and 5 eV, but rises to 35 μm² per μm³ by 5 eV. The sphere's plasmon needs ε₁ near −3.5 and a small ε₂.", "From 1.93 eV to 2.57 eV, ε₁ is negative for one polarisation and positive for another, and that is the widest of several such stretches. But to count as hyperbolic it has to be larger in size than ε₂ in both, and no such range is 0.05 eV wide. Within that stretch it comes nearest at 2.24 eV, where ε is 5.0 + 24i across c and −2.4 + 25i along c.", "The remaining notes are on the crystal's structure and ground state.", "The crystal lies 11 meV per atom above another structure of this formula, one from the Materials Project in space group Fm-3m."]}, "run_times": {"this_property": ["r²SCAN single point with independent-particle optics (4 atoms, 968 k-points, 484-point k-mesh for the optics, 63 bands, k·p interpolation between the k-points): 39 s on 4 vCPUs (AMD EPYC)."]}}